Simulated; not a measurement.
{"formula": "Fe(N2H4)(PO4)", "space_group": "Pccn", "property": "effective masses", "method": {"name": "r²SCAN without spin–orbit coupling or phonons, as the bare bands' conductivity masses, averaged over each edge's carriers at 300 K", "program": "The DFT code and BoltzTraP2 26.3.1"}, "notes": ["A carrier's mass is the harmonic mean over directions.", "The distance to the next band is the least at one k-point, among the states within 0.1 eV of the edge.", "The moments are held in their order, which a real crystal may have lost at 300 K. Another order, even of nearly the same energy, can halve or double a heavy mass.", "Values are capped at 50 mₑ. A heavier mass is only rough, and the interpolation's noise can make it far too light.", "Coordinates of k are in the reciprocal axes of the conventional cell.", "The remaining notes are on the crystal's structure and ground state.", "r²SCAN can choose the wrong magnetic order, or give one to a crystal that really has none."], "caution": "Some of these results are doubtful; see the notes after them.", "structure": {"cell": {"a": 6.34, "b": 7.704, "c": 8.661}, "sites": [["Fe", "4a", 0, 0, 0], ["P", "4c", 0.25, 0.25, 0.2411], ["O", "8e", 0.0598, 0.1997, 0.1396], ["O", "8e", 0.1894, 0.0928, 0.8405], ["N", "8e", 0.2336, 0.6572, 0.0787], ["H", "8e", 0.1135, 0.6368, 0.0021], ["H", "8e", 0.1805, 0.6219, 0.1857]], "relaxed_in": "r²SCAN", "starting_structure": "a measured one from the Crystallography Open Database"}, "values": {"electron_mass_mₑ": "over 50", "electron_masses_by_direction_mₑ": {"along c": "over 50", "along a": "over 50", "along b": "over 50"}, "electron_density_of_states_mass_mₑ": 29, "effective_density_of_conduction_states_at_300_K_per_cm3": 3.8e+21, "conduction_bottom_at": "zone-boundary point k = (0, 0.5, 0)", "distance_to_the_next_conduction_band_of_its_spin_eV": 0.0, "hole_mass_mₑ": 1.6, "hole_masses_by_direction_mₑ": {"along b": 1.1, "along a": 1.6, "along c": 2.9}, "hole_density_of_states_mass_mₑ": 1.6, "effective_density_of_valence_states_at_300_K_per_cm3": 5.3e+19, "valence_top_at": "zone-boundary point k = (0, 0.5, 0)", "distance_to_the_next_valence_band_of_its_spin_eV": 0.13}, "ground_state": {"method": "r²SCAN", "program": "dft", "energy_above_hull_meV_per_atom": 92, "magnetic_order": "antiferromagnetic"}, "notes_on_the_results": {"notes": ["Electrons, whose edge lies at the zone-boundary point k = (0, 0.5, 0): 69 mₑ along c, 110 along a and 200 along b, with a harmonic mean of 110. Their density-of-states mass, with all bands and valleys, is 28.6 mₑ. At the edge's own wavevector, the next band of its spin lies 0.01 eV higher. Among the states within 0.1 eV of the edge, that vertical distance falls to zero.", "The gap of these bands, 1.59 eV, is well under HSE06's, 3.41, but HSE06 can overstate the gaps of such compounds, so either may be the nearer.", "The remaining notes are on the crystal's structure and ground state.", "Without a U, the gap in r²SCAN of a compound with moments on an open d shell can be several times too narrow."], "on_the_method": {"known_error": "We have no test on magnets or on bands as narrow as its electrons', whose masses depend strongly on the functional, and whose real carriers often hop as small polarons."}}, "run_times": {"this_property": ["r²SCAN single point with band energies, 5 runs (48 atoms, 96 k-points, spin-polarised): from 39 s (bands at 39 k-points) to 1.9 min (bands at 320 k-points) on 16 vCPUs (AMD EPYC), summing to 6.6 min.", "BoltzTraP2, band interpolation and Boltzmann transport (48 atoms, 20 bands, 538 irreducible k-points): 7 s on 4 vCPUs (Intel Xeon).", "Together these used 1.8 vCPU-hours."]}}